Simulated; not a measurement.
{"formula": "Li8TaNb7O24", "space_group": "R3", "property": "core-level binding energy in X-ray photoemission", "of": {"line": "O 1s"}, "method": {"name": "HSE06 without the valence electrons' spin–orbit coupling, with a core electron taken out of one atom in a supercell of 80 atoms, and the valence electrons relaxed (ΔSCF)", "program": "dft", "known_error": "In our tests without moments, this calculation in HSE06 missed 25 measured lines of B to Ti by 0.45 eV on average, mostly on the low side."}, "notes": ["The hole leaves the supercell charged. The DFT code adds 0.45 eV for its periodic images, with the electrons' permittivity of 4.7 to 4.9 that it gives in r²SCAN.", "Counted from the valence band's top, an energy tells as much of that top as of the atom's charge, and a spectrum that is counted from the Fermi level would lie higher.", "The sites of O are numbered as the structure lists them, and a value without a site is the mean over its atoms.", "The energies are the calculation's own, with no measured line to set their scale. In the supercell, the DFT code's search for a lower state of the electrons was off. Satellites, vibrations and surfaces are left out.", "The remaining notes are on the crystal's structure and ground state.", "In a wide-gap oxide of Ti, V, Nb, Ta, Mo or W, the gap in r²SCAN is typically 0 to 15% below the measured edge of absorption, by our tests."], "structure": {"cell": {"a": 10.274, "c": 13.874}, "sites": [["Li", "3a", 0, 0, 0], ["Li", "3a", 0, 0, 0.4978], ["Li", "9b", 0.0001, 0.4999, 0.4984], ["Li", "9b", 0.1666, 0.8326, 0.3323], ["Ta", "3a", 0, 0, 0.7836], ["Nb", "3a", 0, 0, 0.2802], ["Nb", "9b", 0.0021, 0.5017, 0.281], ["Nb", "9b", 0.1666, 0.8334, 0.1135], ["O", "9b", 0.0222, 0.1717, 0.2171], ["O", "9b", 0.022, 0.3508, 0.7168], ["O", "9b", 0.0225, 0.6721, 0.2174], ["O", "9b", 0.0237, 0.8515, 0.7173], ["O", "9b", 0.1494, 0.4777, 0.217], ["O", "9b", 0.1497, 0.6719, 0.7173], ["O", "9b", 0.1616, 0.0185, 0.8834], ["O", "9b", 0.1615, 0.1445, 0.3839]], "relaxed_in": "r²SCAN", "starting_structure": "an ordered model of a disordered alloy, made by putting other elements into a structure from the Materials Project or the Crystallography Open Database and relaxing it with the learned potential PET-OMat"}, "values": {"binding_energy_from_the_valence_band_top_eV": 526.11, "binding_energy_from_the_valence_band_top_by_site_eV": {"O1": 526.1, "O2": 526.11, "O3": 526.12, "O4": 526.1, "O5": 526.12, "O6": 526.11, "O7": 526.14, "O8": 526.1}, "counted_from": "the valence band's top"}, "ground_state": {"method": "r²SCAN", "program": "dft", "energy_above_hull_meV_per_atom": 0, "magnetic_order": "none"}, "notes_on_the_results": {"notes": ["The same calculation in plain r²SCAN gives a mean of 527.50 eV. Part of that difference is the core's own, and alike in all of the element's crystals."]}, "run_times": {"this_property": ["HSE06 single point (40 atoms, 18 k-points): 55 s on 16 vCPUs (AMD EPYC).", "r²SCAN DFPT permittivity and Born charges with their ground state (40 atoms, 3×3×3 k-mesh, further k-points of its own for the field's response): 30 s on 16 vCPUs (AMD EPYC).", "pydefect, image-charge correction: 2 s on 4 vCPUs (Intel Xeon).", "HSE06 ΔSCF core-level binding energy from a ground state and a spin-polarised core-hole run, 8 runs (80 atoms, 9 k-points): 19 to 25 min each on 32 vCPUs (AMD EPYC), summing to 2.9 h.", "r²SCAN single point (40 atoms, 18 k-points): 28 s on 4 vCPUs (AMD EPYC).", "r²SCAN ΔSCF core-level binding energy from a ground state and a spin-polarised core-hole run, 8 runs (80 atoms, 9 k-points): 86 s to 2.0 min each on 16 vCPUs (AMD EPYC), summing to 14 min.", "Together these used 97 vCPU-hours."]}}